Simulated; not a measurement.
{"formula": "BiTaO4", "space_group": "I4_1/a", "property": "effective masses", "method": {"name": "r²SCAN without spin–orbit coupling or phonons, as the bare bands' conductivity masses, averaged over each edge's carriers at 300 K", "program": "The DFT code and BoltzTraP2 26.3.1", "known_error": "Without spin–orbit coupling, masses in compounds of Tl, Pb, Bi, Po or At can be far off, and in our tests on two lead chalcogenides were about four times the measured ones or more."}, "notes": ["A carrier's mass is the harmonic mean over directions.", "The distance to the next band is the least at one k-point, among the states within 0.1 eV of the edge.", "Spin–orbit coupling on its heavy atoms can change the masses markedly.", "Coordinates of k are in the reciprocal axes of the conventional cell.", "The remaining notes are on the crystal's structure and ground state.", "With spin–orbit coupling a gap in r²SCAN is usually too narrow, so it needn't be nearer the real one than the gap without."], "caution": "The crystal's structure or ground state is in some doubt; see the notes after the results.", "values": {"electron_mass_mₑ": 1.3, "electron_masses_by_direction_mₑ": {"in the ab plane": 0.89, "along c": 18}, "electron_density_of_states_mass_mₑ": 7.3, "effective_density_of_conduction_states_at_300_K_per_cm3": 5e+20, "conduction_bottom_at": "near k = (0.5, 0.09, 0.02)", "distance_to_the_next_conduction_band_eV": 0.0, "hole_mass_mₑ": 1.6, "hole_masses_by_direction_mₑ": {"in the ab plane": 1.2, "along c": 6.8}, "hole_density_of_states_mass_mₑ": 4.7, "effective_density_of_valence_states_at_300_K_per_cm3": 2.5e+20, "valence_top_at": "near k = (0.43, 0.39, 0.03)", "distance_to_the_next_valence_band_eV": 0.0}, "structure": {"origin_choice": 2, "cell": {"a": 5.324, "c": 11.322}, "sites": [["Bi", "4a", 0, 0.25, 0.125], ["Ta", "4b", 0, 0.25, 0.625], ["O", "16f", 0.1718, 0.0073, 0.7137]], "relaxed_in": "r²SCAN", "starting_structure": "a calculated one from the Alexandria database"}, "ground_state": {"method": "r²SCAN", "program": "dft", "energy_above_hull_meV_per_atom": 66, "magnetic_order": "none"}, "notes_on_the_results": {"notes": ["The conduction band comes within 0.02 eV of its bottom at a point near k = (0.52, 0.11, 0.32) too.", "The remaining notes are on the crystal's structure and ground state.", "The crystal lies 66 meV per atom above another structure of this formula, a measured one (COD 1532721) in space group Pnna.", "Without spin–orbit coupling, a wide gap in r²SCAN of an oxide of Bi is typically within about 10% of the measured edge of absorption."]}, "run_times": {"this_property": ["r²SCAN single point with band energies, 2 runs (12 atoms, 75 k-points): 6 s (bands at 2 k-points) and 12 s (bands at 67 k-points) on 4 vCPUs (AMD EPYC).", "r²SCAN single point with band energies, 5 runs (12 atoms, 75 k-points): from 7 s (bands at 116 k-points) to 14 s (bands at 320 k-points) on 16 vCPUs (AMD EPYC), summing to 60 s.", "BoltzTraP2, band interpolation and Boltzmann transport (12 atoms, 5 bands, 679 irreducible k-points): 32 s on 4 vCPUs (Intel Xeon).", "Together these used 19 vCPU-minutes."]}}